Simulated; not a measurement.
{"formula": "MgCo6As2P2", "space_group": "Amm2", "property": "electric field gradients and quadrupole couplings", "method": {"name": "r²SCAN", "program": "dft", "known_error": "In our tests on 74 crystals, none a known magnet or with a U, 83 quadrupole couplings lay typically 10% from the measured ones, but small ones can be far off, and in four salts with nearly degenerate d orbitals Fe's Mössbauer splittings were mostly 1.6 to 3 times too large."}, "notes": ["The gradients are for atoms at rest. Vzz is the tensor's principal value of largest size. A coupling is the size of eQVzz/h, for the isotope's tabulated quadrupole moment Q (Stone, IAEA, INDC(NDS)-0833, 2021). A site's number counts its element's sites in the structure's order.", "The gradients are those of the magnetic state, whose order, uneven filling of the orbitals or slight distortion can give a site a gradient or an asymmetry that the structure's symmetry forbids. Where it makes a site's atoms differ, the largest is given. An NQR line leaves out the hyperfine field of that order, which would split it.", "The remaining notes are on the crystal's structure and ground state.", "r²SCAN puts the magnetic metals Cr, Fe and Co too low in energy beside many of their compounds, so one that has been made can seem unstable, most of all where that element is among its competing phases.", "r²SCAN can give a metal moments that are too large, or that the real one lacks, and can choose the wrong order."], "caution": "Some of these results are doubtful; see the notes after them.", "structure": {"cell": {"a": 3.412, "b": 6.688, "c": 11.555}, "sites": [["Mg", "2a", 0, 0, 0], ["Co", "2a", 0, 0, 0.4688], ["Co", "2b", 0.5, 0, 0.8154], ["Co", "4d", 0, 0.2, 0.2833], ["Co", "4e", 0.5, 0.1992, 0.602], ["As", "2a", 0, 0, 0.6751], ["As", "2b", 0.5, 0, 0.1906], ["P", "4e", 0.5, 0.2223, 0.4155]], "relaxed_in": "r²SCAN", "starting_structure": "a calculated one from the Open Quantum Materials Database"}, "values": {"sites": {"Mg": {"Vzz_1e21_V_per_m2": 0.38, "asymmetry": 0.56, "isotope": "25Mg", "quadrupole_coupling_size_MHz": 1.83, "highest_NQR_line_MHz": 0.521}, "Co1": {"Vzz_1e21_V_per_m2": 2.49, "asymmetry": 0.19, "isotope": "59Co", "quadrupole_coupling_size_MHz": 25.3, "highest_NQR_line_MHz": 5.4}, "Co2": {"Vzz_1e21_V_per_m2": -1.99, "asymmetry": 0.76, "isotope": "59Co", "quadrupole_coupling_size_MHz": 20.2, "highest_NQR_line_MHz": 4.07}, "Co3": {"Vzz_1e21_V_per_m2": 2.1, "asymmetry": 0.24, "isotope": "59Co", "quadrupole_coupling_size_MHz": 21.3, "highest_NQR_line_MHz": 4.54}, "Co4": {"Vzz_1e21_V_per_m2": -1.64, "asymmetry": 0.5, "isotope": "59Co", "quadrupole_coupling_size_MHz": 16.7, "highest_NQR_line_MHz": 3.48}, "As1": {"Vzz_1e21_V_per_m2": -2.7, "asymmetry": 0.87, "Vzz_axis": "along a", "isotope": "75As", "quadrupole_coupling_size_MHz": 20.3, "highest_NQR_line_MHz": 11.4}, "As2": {"Vzz_1e21_V_per_m2": -8.93, "asymmetry": 0.34, "Vzz_axis": "along b", "isotope": "75As", "quadrupole_coupling_size_MHz": 67.1, "highest_NQR_line_MHz": 34.2}, "P": {"Vzz_1e21_V_per_m2": -3.52, "asymmetry": 0.57}}}, "ground_state": {"method": "r²SCAN", "program": "dft", "energy_above_hull_meV_per_atom": 88, "magnetic_order": "ferromagnetic"}, "notes_on_the_results": {"notes": ["By Löwdin's projections, As1's p orbital along the axis of Vzz holds 1.29 electrons, and the two across it 1.29 each on average; As2's p orbital along the axis of Vzz holds 1.33 electrons, and the two across it 1.28 each on average. These counts move charge from anions to cations, so they compare only between sites with like neighbours, and to about 0.03 electron. In our tests an imbalance of under 0.2 electron followed the gradient poorly.", "At Mg, Co1, Co2, Co3, Co4 and P, a coarser mesh of k-points may change the gradient by up to a quarter, or by 0.04 × 10²¹ V/m² where it is small.", "Where the asymmetry is near 1, Vzz's sign and axis say little."]}, "run_times": {"this_property": ["r²SCAN single point with electric field gradients, 2 runs (11 atoms, spin-polarised): 58 s (660 k-points) and 3.8 min (1,440 k-points) on 16 vCPUs.", "r²SCAN single point (11 atoms, 660 k-points, spin-polarised): 2.1 min on 16 vCPUs (Intel Xeon).", "Together these used 1.8 vCPU-hours."]}}